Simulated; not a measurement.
{"formula": "Cu2HgSiSeS3", "space_group": "Cm", "property": "surface energy and band edges", "of": {"face": "(1 1 0)", "terminations": ["Hg, with Se at 0.74 Å beneath it as cut", "S, with Cu at 0.61 Å beneath it as cut"]}, "method": {"name": "r²SCAN on a slab", "program": "dft"}, "notes": ["The cut breaks 6.1 Hg–S (2.56 to 2.61 Å), 3.1 Cu–S (2.30 Å) and 3.1 Cu–Se (2.45 Å) bonds per nm², for the two new faces together.", "The slab's two sides differ, so its energy and stress are their means, and any pair of numbers is in the order of the terminations.", "The slab is bare and stoichiometric. A learned potential (PET-OMat) chose its cut.", "The values leave out spin–orbit coupling.", "The remaining notes are on the crystal's structure and ground state.", "r²SCAN puts Cu's and Ag's filled d levels too high, so such a compound's gap is typically 0.6 to 1.1 eV too narrow, and can close."], "caution": "Some of these results are doubtful; see the notes after them.", "structure": {"cell": {"a": 7.843, "b": 7.825, "c": 6.487, "beta": 126.53}, "sites": [["Cu", "4b", 0, 0.2352, 0], ["Hg", "2a", 0.4923, 0, 0.488], ["Si", "2a", 0.9786, 0, 0.4771], ["Se", "2a", 0.3418, 0, 0.7573], ["S", "2a", 0.8973, 0, 0.7409], ["S", "4b", 0.3579, 0.2832, 0.2236]], "relaxed_in": "r²SCAN", "starting_structure": "a calculated one from the Open Quantum Materials Database", "slab": {"atoms": 40, "thickness_A": 24.5, "surface_cell": {"a": 5.54, "b": 6.49, "gamma": 114.9}}}, "values": {"mean_surface_energy_J_per_m2": null, "ionisation_energy_eV": null, "electron_affinity_eV": null}, "ground_state": {"method": "r²SCAN", "program": "dft", "energy_above_hull_meV_per_atom": 30, "magnetic_order": "none"}, "notes_on_the_results": {"notes": ["As cut, the slab has an electric field inside, from a polar cut or from charge that passes between its sides, and it wasn't relaxed. Another termination of this face needn't have one. Such a field tilts a slab's levels, and makes its energy depend on its thickness. So its figures are unreliable, and none is given as a value."], "on_the_method": {"known_error": "None applies, since it gives no value."}}, "run_times": {"this_property": ["The learned potential PET-OMat, first guess at the structure, which DFT may not use (8 atoms): 18 s on 4 vCPUs (AMD EPYC).", "The learned potential PET-OMat, screening and relaxations of candidate slabs, 4 runs (at most 128 atoms): from 61 s (1 face) to 2.8 min (13 faces) on 16 vCPUs, summing to 6.2 min.", "r²SCAN single point, 7 runs: from 13 s (16 atoms, 105 k-points) to 5.0 min (80 atoms, 54 k-points, cell with vacuum) on 16 vCPUs, summing to 16 min.", "r²SCAN single point, 6 runs: from 14 s (8 atoms, 252 k-points) to 2.8 min (8 atoms, 1,260 k-points) on 4 vCPUs, summing to 6.3 min.", "r²SCAN relaxation in a fixed cell, 5 runs (cell with vacuum): from 24 s (24 atoms, 16 k-points, 5 steps) to 4.0 min (80 atoms, 12 k-points, 9 steps) on 16 vCPUs (AMD EPYC), summing to 9.6 min.", "r²SCAN single point, 13 runs: from 15 s (24 atoms, 25 k-points, cell with vacuum) to 5.2 min (80 atoms, 54 k-points, cell with vacuum) on 16 vCPUs (AMD EPYC), summing to 19 min.", "r²SCAN single point, 2 runs: 30 s (24 atoms, 9 k-points, cell with vacuum) and 32 s (8 atoms, 210 k-points) on 4 vCPUs (AMD EPYC).", "r²SCAN single point with band energies, 3 runs (cell with vacuum): from 59 s (40 atoms, 25 k-points, bands at 20 k-points) to 3.3 min (80 atoms, 15 k-points, bands at 17 k-points) on 16 vCPUs (AMD EPYC), summing to 7.3 min.", "r²SCAN single point with band energies (8 atoms, 100 k-points, bands at 1 k-point): 13 s on 4 vCPUs (AMD EPYC).", "HSE06 single point with band energies (8 atoms, 100 k-points, bands at 4 k-points): 38 s on 16 vCPUs (AMD EPYC).", "HSE06 single point, 3 runs (cell with vacuum): from 61 s (24 atoms, 9 k-points) to 2.8 min (48 atoms, 6 k-points) on 16 vCPUs (AMD EPYC), summing to 6.5 min.", "r²SCAN relaxation in a fixed cell (48 atoms, 12 k-points, cell with vacuum, 6 steps): 75 s on 16 vCPUs (AMD EPYC).", "r²SCAN single point with band energies (8 atoms, 128 k-points, bands at 1 k-point): 10 s on 4 vCPUs (Intel Xeon 6975P-C).", "Together these used 18 vCPU-hours.", "These runs were for 6 cuts of its faces together."]}}